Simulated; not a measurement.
{"subject": "A step of wet etching: the Mo–O bond of MoO₂(OH)–OMoO₂OH, attacked in water by water, with 1 further water molecule", "context": "The cluster is a free molecule that stands for one site of MoO₃, as on the metal in an oxidising bath, with no lattice to hold it. A metal starts with at most four neighbours here, fewer than it has in many solids, and so may react far more easily than its film. Its levels include its uptake of water, which is taken to be fast, so they aren't like for like with a nonmetal's. It can take up only the case's own few waters, which it shares with any second metal, so it may still have too few. The etchant is met in rinses and every aqueous bath. Clusters and etchants are crossed systematically, so this needn't be a workable etch, and one step's rate isn't a film's etch rate.", "cluster_smiles": "[O]=[Mo](=[O])([OH])[O:2][Mo:1](=[O])(=[O])[OH]", "etchant_smiles": "[OH2:3]", "numbered_atoms": "1 is the centre, 2 leaves it, and 3 or an atom like it attacks. Protons on N, O, S and halogens are free to move, so the names are of the starting forms.", "total_charge": 0, "method": {"search": "A learned potential (OrbMol-v2), with a correction for the solvent that we fitted to DFT, searched at random for the complexes, intermediates and saddles, with protons passing directly or by way of the other molecules. It kept only paths on which the named etchant breaks the named bond, though a water may bind the centre too, and which leave the cluster's other bonds whole. So an attack by another of the molecules, on another bond or on a capping group may be faster. It also left out structures with a further bridge to a metal, which can be much lower. Most of that search ran on a quicker network that we taught to copy the potential, which then refined the lowest. A second search tried more of the waters on each metal, and other ways of sharing them and their protons, at the minima and saddles of the likelier paths, and a third did so again at those that then seemed to decide the barrier. DFT converged those that seemed clearly lower, and ωB97M-V chose among them. B3LYP-D4 binds each of a metal's ligands about 10 kJ/mol more weakly than ωB97M-V. That, and its liking for H₃O⁺, were then allowed for in choosing those forms, the paths and the side wells. All structures are closed shells, so no path by way of radicals, or of the solid's own electrons and holes, was searched.", "structures_and_vibrations": "B3LYP-D4 in PySCF, in a C-PCM continuum of water with SMD's radii (but at least 2 Å for metals), then converged the lowest candidates, followed each saddle downhill to both its ends by relaxations in short steps, and gave the vibrations, by differences of its forces. Its basis is def2-SVP on H to F, and def2-TZVP on heavier atoms without the main groups' f functions, with diffuse functions on N, chalcogens and halogens. Every structure, vibration and energy here is from DFT or beyond. ", "energies": "Final energies are single points by PySCF, in the def2-TZVPD basis with density fitting, in SMD's continuum of water at 25 °C, with SMD18's radii for Br and I and at least 2 Å for each metal. Elements past Kr have def2's scalar-relativistic core potentials, and there is no other relativity, no spin–orbit coupling and no counterpoise correction. The second continuum is C-PCM, with 1.2 times the van der Waals radii (1.32 Å for H, and at least 2.4 Å for metals) and no surface tensions. The values in a vacuum are on the same structures. There most ions with two or more negative charges don't bind their last electrons, which only the basis holds in. CCSD(T) is a composite estimate of its basis limit in a vacuum, with ωB97M-V's solvation energy added: Hartree–Fock in quadruple zeta, MP2's correlation extrapolated from triple and quadruple zeta (both by PySCF), and Psi4's DLPNO-CCSD(T) less its local MP2 in triple zeta, with its normal cut-offs, but for a tight one on pairs and looser ones on triples. The bases are jun-cc-pV(n+d)Z for H, B to F and Al to Cl, cc-pwCVnZ for the d block, and aug-cc-pwCVnZ less its highest diffuse shell for the heavier p block, with core potentials from Cu on. The d block's outer cores and the heavier p block's d shells are correlated, and other cores are frozen. On 14 small reactions of ours, the local approximation was 0.014 eV (0.6% of their mean size) from canonical CCSD(T) on average, and at most 0.04 eV (3%), and bound every complex a little too weakly.", "charges_and_bond_orders": "Charges, Wiberg's bond orders (both in intrinsic atomic orbitals) and frontier levels are ωB97M-V's in SMD. Atoms are numbered by their lines in that point's own structure, and angles are in degrees.", "free_energies": "A free energy adds to each method's energy the zero-point and thermal terms of a rigid rotor and harmonic oscillator, with Grimme's free-rotor entropy for soft modes, at 1 mol/L. Each state is the lowest arrangement that was found for it, with no symmetry number or entropy of conformers, so values are for one bond. Changes of conformer and of hydrogen bonds, the moves of protons away from an intermediate's centre or within the reactants' and products' complexes, and a metal's uptake of water are all taken to be fast.", "barriers_and_rates": "The barrier is the largest rise in free energy along the path, from the separate reactants, their complex, or any intermediate that is reached before that rise's top. B3LYP-D4, with estimated thermal terms, judges which minima off the path are so reached. But where such a minimum seemed deep enough to raise the barrier, and its way in lay within about 30 kJ/mol of that top, ωB97M-V at 25 °C settles it for all methods. Every method's barrier is along the path that is lowest by ωB97M-V, which needn't be its own lowest. Rates are Eyring's, with no tunnelling or recrossing. The continuum is that of pure water at 25 °C at every temperature, which is a rough stand-in for a hot or concentrated bath, and its own entropy is counted in the energy. Bringing molecules together costs a gas's entropy here, so a barrier from the separate reactants probably grows too fast with temperature, by roughly 15 kJ/mol in 100 K, and these rates give no reliable activation energy."}, "known_errors": "These calculations missed their check against measurements, in every method. On 31 measured rates of molecules in water, ωB97M-V's barriers are 13 kJ/mol (17%) off on average, which is over a hundredfold in rate. It orders 49 of 53 clearly different pairs of molecules' rates rightly, but its differences are about as far off as the measured ones are large. Against 19 etch rates of Si, Ge and their compounds, each taken as one site's barrier, it's 27 kJ/mol (30%) off, and orders only 16 of 21 clear pairs rightly, so it doesn't predict selectivities. Its 22 activation energies are 30 kJ/mol (51%) too low on average. No molecule tested an oxidation, fluoride's attack on Si, or any bond of Si or Ge but Si–O, and nothing tested HfO₂, ZrO₂, a low-k film or any III–V compound but AlN. For metals, ωB97M-V's barriers are 15 kJ/mol (29%) too low on average for eight exchanges on dissolved Al and Ga. Against nine etch rates of metals' oxides they are 44 (54%) too low, and order only 8 of 14 clear pairs rightly. In our own tests, three new searches in place of the one, with an earlier and less thorough way of following them up, moved 102 barriers by 4 kJ/mol (6%) on average, 13 of them by over 10, and by at most 26. Converging and vibrating the structures again in a triple-zeta basis on every atom moved 21 smaller cases' barriers by 1.2 kJ/mol (1.4%) on average, and by at most 4. The forces leave out the grid's response. Adding it, on a finer grid, moved 34 structures' free energies by 0.3 kJ/mol on average (0.4% of a typical barrier), and by at most 3.", "separate_reactants": {"about": "The zero of every level is the cluster alone at 1 mol/L, and the etchant together with its waters at 27.7 mol/L, which is pure water's 55.3 shared among such clusters, each in the continuum. Its metal has taken up no more water there, so the other levels include any that it then binds.", "cluster": {"centre": "Mo6", "centre's_charge": 1.97, "centre's_neighbours": [{"atoms": "Mo6–O5", "group": "O(Mo), which leaves", "length_ang": 1.88, "bond_order": 0.76, "charge": -0.8, "hydrogen_bonds_accepted": 0}, {"atoms": "Mo6–O7", "group": "O", "length_ang": 1.697, "bond_order": 1.72, "charge": -0.62, "hydrogen_bonds_accepted": 0, "angle_from_the_leaving_atom": 110}, {"atoms": "Mo6–O8", "group": "O", "length_ang": 1.695, "bond_order": 1.73, "charge": -0.61, "hydrogen_bonds_accepted": 0, "angle_from_the_leaving_atom": 108}, {"atoms": "Mo6–O9", "group": "OH", "length_ang": 1.867, "bond_order": 0.87, "charge": -0.77, "hydrogen_bonds_accepted": 0, "angle_from_the_leaving_atom": 111}], "highest_filled_eV": -11.493, "lowest_empty_eV": -0.696, "imaginary_modes_counted_as_real_per_cm": ["28i"]}, "etchant_with_its_waters": {"molecules": "2 H₂O", "highest_filled_eV": -11.431}}, "mechanism": "hydrolysis, in which the metal's uptake of water isn't counted as a step of its own", "lowest_path_found": [{"point": "the reactants' complex", "molecules": "Mo₂H₆O₉", "free_energy_at_25_C_kJ_per_mol": {"ωB97M-V": -0.6, "PBE0-D3(BJ)": 10.4, "r²SCAN-D4": -6.4, "LC-ωPBE-D3(BJ)": 3.1, "ωB97M-V in C-PCM": -24.2}, "energy_without_thermal_terms_by_ωB97M-V_kJ_per_mol": -58.1, "centre": "Mo6", "centre's_charge": 1.92, "centre's_neighbours": [{"atoms": "Mo6–O5", "group": "O(Mo), which leaves", "length_ang": 1.847, "bond_order": 0.89, "charge": -0.81, "hydrogen_bonds_accepted": 0}, {"atoms": "Mo6–O7", "group": "O", "length_ang": 1.704, "bond_order": 1.7, "charge": -0.64, "hydrogen_bonds_accepted": 0, "angle_from_the_leaving_atom": 106}, {"atoms": "Mo6–O8", "group": "O", "length_ang": 1.706, "bond_order": 1.66, "charge": -0.66, "hydrogen_bonds_accepted": 0, "angle_from_the_leaving_atom": 111}, {"atoms": "Mo6–O9", "group": "OH", "length_ang": 1.887, "bond_order": 0.81, "charge": -0.8, "hydrogen_bonds_accepted": 0, "angle_from_the_leaving_atom": 116}]}, {"point": "saddle 1", "what": "Between the two ends of its descents, Mo6–O5 breaks, H16 moves from O9 to O11 and H17 moves from O11 to O1.", "unstable_mode_per_cm": "690i", "that_mode_mostly_changes": ["O1–H17", "O11–H17"], "free_energy_at_25_C_kJ_per_mol": {"ωB97M-V": 36.1, "PBE0-D3(BJ)": 29.8, "r²SCAN-D4": 17.9, "LC-ωPBE-D3(BJ)": 36.8, "ωB97M-V in C-PCM": 23.7}, "energy_without_thermal_terms_by_ωB97M-V_kJ_per_mol": -11.7, "centre": "Mo6", "centre's_charge": 1.94, "centre's_neighbours": [{"atoms": "Mo6–O5", "group": "O(Mo), which leaves", "length_ang": 2.516, "bond_order": 0.13, "charge": -0.74, "hydrogen_bonds_accepted": 0}, {"atoms": "Mo6–O7", "group": "O", "length_ang": 1.705, "bond_order": 1.67, "charge": -0.64, "hydrogen_bonds_accepted": 1, "angle_from_the_leaving_atom": 84}, {"atoms": "Mo6–O8", "group": "O", "length_ang": 1.691, "bond_order": 1.8, "charge": -0.57, "hydrogen_bonds_accepted": 0, "angle_from_the_leaving_atom": 170}, {"atoms": "Mo6–O9", "group": "OH", "length_ang": 1.919, "bond_order": 0.71, "charge": -0.79, "hydrogen_bonds_accepted": 1, "angle_from_the_leaving_atom": 75}, {"atoms": "Mo6–O10", "group": "OH", "length_ang": 1.89, "bond_order": 0.82, "charge": -0.79, "hydrogen_bonds_accepted": 0, "angle_from_the_leaving_atom": 74}], "other_changing_bonds": [{"atoms": "O1–H17", "length_ang": 1.217, "bond_order": 0.41}, {"atoms": "O9–H16", "length_ang": 1.647, "bond_order": 0.12}, {"atoms": "O11–H17", "length_ang": 1.195, "bond_order": 0.42}]}, {"point": "the products' complex", "molecules": "2 MoH₂O₄ + H₂O", "free_energy_at_25_C_kJ_per_mol": {"ωB97M-V": 23.7, "PBE0-D3(BJ)": 11.6, "r²SCAN-D4": 8.9, "LC-ωPBE-D3(BJ)": 23.8, "ωB97M-V in C-PCM": 21.6}, "energy_without_thermal_terms_by_ωB97M-V_kJ_per_mol": -29.7, "centre": "Mo6", "centre's_charge": 1.97, "centre's_neighbours": [{"atoms": "Mo6–O5", "group": "O(Mo), which leaves", "length_ang": 5.972, "bond_order": 0, "charge": -0.63, "hydrogen_bonds_accepted": 0}, {"atoms": "Mo6–O7", "group": "O", "length_ang": 1.7, "bond_order": 1.71, "charge": -0.63, "hydrogen_bonds_accepted": 0}, {"atoms": "Mo6–O8", "group": "O", "length_ang": 1.718, "bond_order": 1.56, "charge": -0.67, "hydrogen_bonds_accepted": 1}, {"atoms": "Mo6–O9", "group": "OH", "length_ang": 1.85, "bond_order": 0.92, "charge": -0.78, "hydrogen_bonds_accepted": 0}, {"atoms": "Mo6–O10", "group": "OH", "length_ang": 1.858, "bond_order": 0.9, "charge": -0.78, "hydrogen_bonds_accepted": 0}]}], "barrier": {"at_25_C_kJ_per_mol": {"ωB97M-V": 36.7, "PBE0-D3(BJ)": 29.8, "r²SCAN-D4": 24.3, "LC-ωPBE-D3(BJ)": 36.8, "ωB97M-V in C-PCM": 47.9}, "range_over_the_methods_kJ_per_mol": 23.6, "that_range_as_percent_of_ωB97M-V's_barrier": 64, "by_ωB97M-V_it_runs": "from the reactants' complex to saddle 1", "its_parts_by_ωB97M-V_kJ_per_mol": {"energy_in_a_vacuum": -5.5, "the_continuum": 51.8, "zero_point_energy": -12.0, "thermal_enthalpy": -3.9, "minus_T_times_entropy": 6.3}, "the_same_rise_by_the_structures'_B3LYP-D4_kJ_per_mol": 20.8}, "rates": [{"celsius": 25, "barrier_by_ωB97M-V_kJ_per_mol": 36.7, "log10_of_the_rate_per_second_in_pure_water": {"ωB97M-V": 6.4, "PBE0-D3(BJ)": 7.6, "r²SCAN-D4": 8.5, "LC-ωPBE-D3(BJ)": 6.3, "ωB97M-V in C-PCM": 4.4}}, {"celsius": 80, "barrier_by_ωB97M-V_kJ_per_mol": 45.6, "log10_of_the_rate_per_second_in_pure_water": {"ωB97M-V": 6.1, "PBE0-D3(BJ)": 7.1, "r²SCAN-D4": 8.8, "LC-ωPBE-D3(BJ)": 6.0, "ωB97M-V in C-PCM": 5.6}}, {"celsius": 160, "barrier_by_ωB97M-V_kJ_per_mol": 59.3, "log10_of_the_rate_per_second_in_pure_water": {"ωB97M-V": 5.8, "PBE0-D3(BJ)": 6.6, "r²SCAN-D4": 8.0, "LC-ωPBE-D3(BJ)": 5.7, "ωB97M-V in C-PCM": 6.7}}], "net_reaction": {"about": "That bond's reaction with the neutral reagent, between separate molecules in the continuum with no explicit water, each at 1 mol/L but for water, which is pure. Against eight measured equilibria, ωB97M-V's net reactions are 28 kJ/mol (109%) too favourable for the four in which HF replaces a borate's OH, and 6 (47%) off on average for the rest.", "smiles": "O + [O]=[Mo](=[O])([OH])[O][Mo](=[O])(=[O])[OH] >> [O]=[Mo](=[O])([OH])[OH] + [O]=[Mo](=[O])([OH])[OH]", "free_energy_at_25_C_kJ_per_mol": {"ωB97M-V": 1.7, "PBE0-D3(BJ)": 5.8, "r²SCAN-D4": 2.4, "LC-ωPBE-D3(BJ)": 6.6, "CCSD(T)": 15.6, "ωB97M-V in C-PCM": -2.0}, "energy_without_thermal_terms_by_ωB97M-V_kJ_per_mol": 19.5}, "starts_in_the_search": 10963, "series": ["MO₂(OH)–OMO₂OH, in which what changes is the element M", "MoO₂(OH)–OMoO₂OH with each etchant"], "structures_ang": {"the separate cluster": ["O 0.013 0.832 -2.370", "Mo 0.244 -0.690 -1.662", "O 1.974 -1.318 -1.981", "O -0.847 -1.778 -2.377", "O -0.124 -0.597 0.179", "Mo -0.273 0.577 1.640", "O 0.750 1.913 1.423", "O 0.221 -0.248 3.037", "O -2.016 1.222 1.820", "H 2.702 -0.685 -2.125", "H -2.645 0.774 2.417"], "the reactants' complex": ["O 1.935 0.395 -1.797", "Mo 1.637 -0.074 -0.187", "O 1.907 -1.965 -0.276", "O 3.024 0.369 0.687", "O 0.425 1.398 0.297", "Mo -1.297 1.850 -0.196", "O -1.566 3.408 0.438", "O -1.425 1.961 -1.893", "O -2.665 0.798 0.566", "O -0.576 -0.727 -0.935", "O 0.518 -0.821 1.747", "H 0.962 -1.540 2.226", "H -2.912 -0.032 0.121", "H -0.988 -1.454 -0.439", "H 1.351 -2.475 -0.889", "H 0.327 -0.133 2.406", "H -0.658 -0.956 -1.875"], "saddle 1": ["O -2.337 0.858 -0.004", "Mo -1.264 0.862 -1.437", "O -1.632 2.209 -2.422", "O -1.482 -0.706 -2.459", "O 0.377 0.947 -0.874", "Mo 1.685 -0.973 0.093", "O 0.388 -1.921 -0.476", "O 2.790 -2.056 0.776", "O 1.151 0.065 1.616", "O 2.750 -0.259 -1.295", "O -1.429 0.313 2.161", "H -1.038 -1.488 -2.069", "H 1.668 -0.057 2.432", "H 2.282 0.324 -1.921", "H -1.558 1.056 2.775", "H -0.440 0.236 2.004", "H -1.911 0.589 1.103"], "the products' complex": ["O 1.171 -2.114 -0.305", "Mo -0.372 -2.192 0.713", "O -1.710 -1.594 -0.183", "O -0.177 -1.207 2.277", "O -0.646 -3.817 1.128", "Mo -0.987 2.092 0.330", "O -1.583 3.659 0.612", "O -0.348 1.447 1.789", "O 0.335 2.200 -0.958", "O -2.391 1.024 -0.256", "O 1.935 0.144 -1.491", "H -0.228 -0.215 2.183", "H 0.960 1.431 -1.132", "H -2.223 0.042 -0.254", "H 1.435 -1.271 -0.786", "H 2.848 0.329 -1.213", "H 1.981 0.044 -2.457"]}, "run_times": ["search by a learned potential (OrbMol-v2) plus a model of solvation, 5 runs (6 to 17 atoms): 49 to 1,131 s each on 16 vCPUs (AMD EPYC).", "convergence of saddles, with the descents to their ends, by B3LYP-D4 in C-PCM water, in PySCF, 4 runs (17 atoms): 275 to 1,031 s each on 8 vCPUs (AMD EPYC).", "relaxation of the lowest candidates by B3LYP-D4 in C-PCM water, in PySCF, 5 runs (11 to 17 atoms): 240 to 704 s each on 8 vCPUs (AMD EPYC, Intel Xeon).", "vibrations by B3LYP-D4 in C-PCM water, in PySCF, 6 runs (11 to 17 atoms): 165 to 598 s each on 16 vCPUs (AMD EPYC, Intel Xeon).", "def2-TZVPD single points in PySCF, in four functionals in SMD water, and in ωB97M-V also in C-PCM and a vacuum, 9 runs (3 to 17 atoms): 18 to 1,038 s each on 4 vCPUs (AMD EPYC, Intel Xeon).", "search by a learned potential (OrbMol-v2) plus a model of solvation, 3 runs (3 to 7 atoms): 10 to 157 s each on 4 vCPUs (AMD EPYC).", "relaxation of the lowest candidates by B3LYP-D4 in C-PCM water, in PySCF, 3 runs (3 to 7 atoms): 16 to 100 s each on 4 vCPUs (AMD EPYC).", "vibrations by B3LYP-D4 in C-PCM water, in PySCF, 3 runs (3 to 7 atoms): 7 to 68 s each on 4 vCPUs (AMD EPYC)."]}